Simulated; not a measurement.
{"formula": "GaOF", "space_group": "Pmmn", "property": "band gap", "method": {"name": "HSE06, without phonons or spin–orbit coupling, but for the values that name the coupling", "program": "dft", "known_error": "In our tests on crystals other than halides to which it gave 4 to 6 eV, HSE06 missed 14 measured band gaps by 0.4 eV on average, nearly always too narrow, and 28 edges of absorption by as much, either way."}, "caution": "The crystal's structure or ground state is in some doubt; see the notes after the results.", "structure": {"origin_choice": 2, "cell": {"a": 2.99, "b": 3.767, "c": 5.652}, "sites": [["Ga", "2a", 0.25, 0.25, 0.1579], ["O", "2b", 0.25, 0.75, 0.0873], ["F", "2b", 0.25, 0.75, 0.6277]], "relaxed_in": "r²SCAN+rVV10", "starting_structure": "a guess, made by putting other elements into a known structure and scaling its cell"}, "values": {"band_gap_eV": 5.08, "gap_type": "direct", "valence_top_at": "Γ", "conduction_bottom_at": "Γ", "least_direct_gap_eV": 5.08, "band_gap_with_spin_orbit_eV": 5.08}, "ground_state": {"method": "r²SCAN+rVV10", "program": "dft", "energy_above_hull_meV_per_atom": 64, "band_gap_eV": 3.9, "magnetic_order": "none"}, "notes_on_the_results": {"notes": ["Spin–orbit coupling doesn't change the gap in r²SCAN on this structure, and so is taken not to change HSE06's.", "The remaining notes are on the crystal's structure and ground state.", "The crystal's relaxation moved far from the starting structure.", "Another structure of this formula, one from OQMD in space group P4_12_12, lies 48 meV per atom below the crystal."]}, "run_times": {"this_property": ["HSE06 single point with band energies (6 atoms, 108 k-points, bands at 4 k-points): 7 s on 16 vCPUs (AMD EPYC).", "r²SCAN single point, 2 runs (6 atoms): 4 s (144 k-points) and 9 s (600 k-points) on 4 vCPUs (AMD EPYC).", "r²SCAN single point with band energies, 2 runs (6 atoms, 144 k-points): 5 s (bands at 4 k-points) and 8 s (bands at 170 k-points) on 4 vCPUs (AMD EPYC).", "r²SCAN+SOC single point with band energies (6 atoms, 144 k-points, with a search for the band edges over many further k-points): 7 s on 16 vCPUs (AMD EPYC).", "Together these used 5.5 vCPU-minutes.", "Of these, the runs added for a study of the band edges with spin–orbit coupling (methods run: r²SCAN, r²SCAN+SOC) used 3.6 vCPU-minutes.", "A calculation may also rest on runs that weren't added for it."]}}